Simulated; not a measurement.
{"material": "amorphous Ta₅₅Ga₂₇Pb₁₈ oxide", "family": "optical oxide films and glasses", "design": {"base": "Ta", "second": "Pb", "second_percent": 18, "third": "Ga", "third_percent": 27, "fourth": null, "fourth_percent": 0}, "nominal_atomic_percent": {"Ga": 9.12, "O": 66.22, "Pb": 6.08, "Ta": 18.58}, "method": "One cell of this glass, which learned potentials quenched from the melt and DFT then relaxed. One cell's values scatter about the glass's. Springs kept the hot anions from pairing. So fast a quench leaves more disorder than a real glass has, and the composition may really crystallise or unmix. VASP then calculated the cells in r²SCAN+rVV10 at one k-point, without spin. A cell counts as relaxed if no force is over 0.15 eV/Å. A learned potential proposes how the ions follow a strain or a field, and directions in which it slides are pinned. That can leave one cell's modulus a fifth too high. The moduli are Voigt's averages, an upper bound. Neighbours are counted within 1.32 times the cation's usual distance to its three nearest anions, and their means are over the cations. The mean bond length averages each kind of bond's median. The formation energy is from the elements' crystals and molecules, whose runs had their own cutoff and k-meshes, with no correction. The electrons' responses are plain r²SCAN's. The spectrum is of independent electrons on a finer mesh, with the empty bands raised by HSE06's shift. Tauc's line is fitted where α is 30,000 to 200,000 per cm, and no gap is given where it ends well below the cells' lowest transitions. The index is at 633 nm, from ε∞ in a finite field, with that spectrum's dispersion.", "check_against_measurements": {"summary": "Against measurements on dense films and bulk glasses of oxides and oxynitrides, this method's mean error, and its root-mean-square error in a change, were: density 1% low and 5% (45 cases); Young's modulus 18% low and 21% (29 cases); index 1% high and 3% (34 cases); dielectric constant κ 3% low and 37% (76 cases); Tauc gap 13% low and 23% (31 cases, and 1 with no value). Over amorphous materials of all sorts, they were 1% high and 2% for 50 bond lengths, and 1% high and 13% for 53 coordination numbers. No formation energy or thermal conductivity was compared.", "properties": {"density": {"bar": "met", "least_change_taken_as_resolved": "12%"}, "Young's modulus": {"bar": "missed, with an error in a change of 21% (23% among films), against a bar of 11% and 64% for predicting no change", "least_change_taken_as_resolved": "26%"}, "refractive index": {"bar": "missed, with an error in a change of 4.1% among films, against a bar of 3.5% and 19% for predicting no change", "least_change_taken_as_resolved": "7%"}, "dielectric constant κ": {"bar": "missed, with an error in a change of 37% (45% among films), against a bar of 15% and 90% for predicting no change", "least_change_taken_as_resolved": "57%"}, "Tauc gap": {"bar": "missed, with an error in a change of 23%, against a bar of 9% and 39% for predicting no change", "least_change_taken_as_resolved": "26%"}, "mean bond length": {"bar": "missed, with an error in a change of 2.7% among films, against a bar of 2% and 22% for predicting no change", "least_change_taken_as_resolved": "4%"}, "mean coordination number": {"bar": "missed, with an error in a change of 13% (15% among films), against a bar of 10% and 69% for predicting no change", "least_change_taken_as_resolved": "17%"}}}, "atoms_in_the_cell": {"Ga": 10, "O": 66, "Pb": 6, "Ta": 18}, "density_g_per_cm3": 7.071, "youngs_modulus_gpa": 77.201, "mean_coordination": 5.294, "mean_bond_length_angstrom": 2.058, "formation_energy_ev_per_atom": -2.558, "static_dielectric_constant": 14.928, "refractive_index": 2.045, "tauc_gap_ev": 4.2, "bulk_modulus_gpa": 66.296, "shear_modulus_gpa": 29.558, "electronic_dielectric_constant": 4.01, "hse06_gap_between_levels_at_gamma_ev": 4.204, "failures": [], "structure_from_the_learned_potential": {"cubic_cell_side_angstrom": 11.574, "positions_angstrom": {"Ga": [[5.438, 5.245, 1.396], [4.522, 8.131, 2.636], [7.181, 8.243, 9.862], [1.587, 8.799, 2.57], [7.343, 9.895, 7.164], [9.977, 7.661, 11.084], [4.136, 11.523, 2.663], [5.072, 2.402, 6.861], [2.813, 4.37, 8.579], [1.316, 9.168, 10.818]], "O": [[5.446, 10.978, 10.98], [9.47, 6.692, 1.047], [1.596, 3.689, 1.246], [10.185, 10.136, 7.214], [2.176, 10.767, 6.404], [8.649, 10.828, 4.775], [8.367, 5.629, 3.096], [0.182, 7.588, 10.754], [1.139, 3.497, 8.203], [11.47, 11.213, 5.168], [3.827, 8.477, 6.664], [6.015, 8.007, 3.766], [9.551, 1.963, 5.998], [4.467, 6.761, 1.41], [8.049, 0.062, 7.192], [2.984, 8.282, 3.67], [0.282, 10.528, 0.297], [2.592, 0.754, 8.73], [2.899, 3.268, 3.647], [7.943, 11.436, 0.505], [4.385, 3.612, 1.279], [9.563, 9.315, 0.159], [0.861, 9.8, 9.072], [1.432, 1.591, 11.378], [9.849, 0.309, 10.144], [8.838, 8.243, 3.566], [7.239, 9.833, 8.953], [10.238, 5.971, 4.699], [5.222, 3.003, 5.161], [5.342, 1.328, 2.873], [0.126, 0.741, 7.534], [9.162, 2.473, 8.635], [2.078, 8.448, 0.891], [2.819, 8.045, 9.96], [7.929, 8.458, 6.162], [3.293, 6.064, 8.082], [1.629, 5.637, 3.397], [7.076, 10.248, 2.706], [3.532, 3.049, 7.547], [2.93, 4.07, 10.39], [9.623, 4.14, 11.203], [10.756, 5.021, 2.356], [11.324, 3.431, 4.319], [1.528, 10.642, 2.775], [5.963, 10.058, 5.74], [1.93, 1.728, 5.628], [4.713, 9.933, 1.871], [2.658, 10.636, 11.041], [4.187, 10.097, 8.452], [8.788, 7.384, 9.679], [8.913, 3.261, 2.346], [4.748, 0.587, 6.94], [5.646, 7.505, 9.119], [8.183, 3.867, 5.133], [3.537, 11.224, 4.436], [4.142, 1.626, 10.617], [8.843, 5.026, 7.454], [0.007, 8.005, 2.988], [6.675, 2.888, 7.559], [7.023, 4.98, 0.57], [5.699, 4.668, 3.164], [1.016, 1.437, 3.12], [0.723, 8.41, 6.546], [10.75, 0.874, 1.369], [6.837, 8.628, 0.091], [3.039, 0.987, 1.566]], "Pb": [[9.654, 7.168, 7.383], [2.202, 6.987, 5.445], [2.006, 6.371, 0.171], [7.643, 0.741, 9.376], [6.781, 5.787, 4.795], [10.898, 2.666, 10.057]], "Ta": [[4.165, 10.497, 6.376], [8.811, 4.784, 1.104], [9.656, 0.087, 6.076], [3.05, 2.734, 0.14], [9.86, 11.131, 0.225], [7.433, 9.265, 4.261], [9.607, 4.104, 3.911], [1.661, 1.805, 7.513], [4.724, 3.013, 3.394], [8.455, 3.276, 7.109], [1.068, 0.444, 1.279], [6.473, 10.247, 0.83], [1.17, 3.949, 3.06], [3.823, 11.398, 9.94], [1.535, 0.242, 4.487], [10.105, 6.896, 3.046], [0.516, 10.074, 7.321], [3.932, 7.813, 8.518]]}}, "structure_relaxed_by_dft": {"cubic_cell_side_angstrom": 11.366, "positions_angstrom": {"Ga": [[5.358, 5.14, 1.408], [4.489, 8.026, 2.514], [7.112, 8.008, 9.74], [1.577, 8.633, 2.514], [7.978, 9.709, 7.304], [9.848, 7.483, 11.004], [4.129, 0.013, 2.569], [4.835, 2.203, 6.852], [2.652, 4.391, 8.375], [1.393, 8.951, 10.548]], "O": [[5.357, 10.826, 10.614], [9.42, 6.466, 1.173], [1.492, 3.46, 1.202], [9.88, 9.925, 7.069], [2.114, 10.431, 6.157], [8.583, 10.804, 4.679], [8.234, 5.485, 3.189], [0.236, 7.414, 10.597], [0.932, 3.653, 7.983], [11.236, 10.921, 5.084], [3.907, 8.257, 6.37], [6.008, 7.939, 3.594], [9.268, 2.257, 5.636], [4.391, 6.648, 1.304], [7.984, 0.238, 7.096], [3.001, 8.183, 3.618], [0.306, 10.345, 0.256], [2.263, 0.734, 8.472], [2.893, 3.112, 3.597], [7.781, 0.002, 0.348], [4.328, 3.538, 1.23], [9.339, 9.121, 0.291], [0.828, 9.53, 8.785], [1.455, 1.509, 10.998], [9.694, 0.224, 9.801], [8.752, 8.159, 3.608], [7.313, 9.678, 8.959], [10.027, 5.806, 4.863], [5.164, 2.625, 5.129], [5.396, 1.332, 2.642], [11.185, 0.891, 7.202], [9.016, 2.531, 8.378], [2.167, 8.346, 0.86], [2.821, 7.736, 9.752], [7.754, 8.384, 6.068], [3.258, 5.949, 7.687], [1.753, 5.481, 3.207], [7.043, 10.188, 2.561], [3.287, 2.985, 7.372], [2.83, 4.105, 10.176], [9.501, 3.9, 11.176], [10.58, 4.75, 2.545], [11.271, 3.398, 4.523], [1.49, 10.475, 2.686], [5.807, 10.08, 5.329], [1.867, 1.681, 5.521], [4.64, 9.802, 1.747], [2.681, 10.418, 10.596], [4.071, 9.69, 8.243], [8.718, 7.162, 9.578], [8.726, 3.062, 2.598], [4.624, 0.409, 7.26], [5.647, 7.238, 8.922], [7.787, 4.011, 5.213], [3.512, 11.12, 4.336], [4.09, 1.681, 10.214], [8.207, 5.128, 7.575], [0.091, 7.751, 3.049], [6.322, 2.85, 7.694], [6.964, 4.791, 0.67], [5.51, 4.677, 3.24], [0.922, 1.45, 3.047], [0.612, 8.082, 6.346], [10.519, 1.0, 1.166], [6.649, 8.412, 0.135], [2.999, 0.997, 1.459]], "Pb": [[9.558, 6.872, 7.235], [2.21, 6.703, 5.232], [2.024, 6.183, 0.345], [7.387, 0.864, 9.333], [6.541, 5.959, 4.855], [10.731, 2.584, 9.881]], "Ta": [[4.147, 10.193, 6.179], [8.711, 4.556, 1.3], [9.534, 0.401, 5.985], [3.02, 2.687, 0.062], [9.683, 10.937, 0.129], [7.324, 9.32, 4.194], [9.433, 3.902, 4.162], [1.43, 1.916, 7.329], [4.717, 2.933, 3.372], [8.004, 3.393, 7.085], [1.028, 0.512, 1.195], [6.354, 10.111, 0.719], [1.113, 3.796, 3.033], [3.782, 11.255, 9.478], [1.512, 0.195, 4.382], [9.892, 6.746, 3.162], [0.446, 9.758, 7.035], [3.957, 7.634, 8.319]]}}, "run_times": ["melt and quench on the learned potential PET-MAD-S 1.6 (with VASP's single points, to correct its pressure), 6 runs (100 to 103 atoms): 8,843 to 15,192 s each on 4 vCPUs (AMD EPYC).", "r²SCAN+rVV10 relaxation in VASP, 6 runs (100 to 103 atoms): 902 to 3,559 s each on 16 vCPUs (AMD EPYC, Intel Xeon).", "r²SCAN response to a field in VASP, 4 runs (100 to 101 atoms): 1,763 to 3,384 s each on 16 vCPUs (AMD EPYC, Intel Xeon).", "r²SCAN response to a field in VASP (again, by damped steps, as the Born charges had missed their sum rule), 3 runs (100 to 101 atoms): 2,104 to 4,771 s each on 16 vCPUs (AMD EPYC, Intel Xeon).", "r²SCAN+rVV10 force constants in VASP, 4 runs (100 to 101 atoms): 907 to 1,405 s each on 16 vCPUs (AMD EPYC, Intel Xeon).", "r²SCAN+rVV10 elastic constants in VASP, 6 runs (100 to 103 atoms): 1,629 to 2,357 s each on 16 vCPUs (AMD EPYC, Intel Xeon).", "HSE06 levels in VASP, 4 runs (100 to 101 atoms): 364 to 444 s each on 16 vCPUs (AMD EPYC, Intel Xeon).", "r²SCAN optical spectrum in VASP, 4 runs (100 to 101 atoms): 702 to 1,123 s each on 16 vCPUs (AMD EPYC, Intel Xeon)."]}